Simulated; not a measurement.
{"formula": "BaIn2Sb4", "space_group": "Pnma", "property": "effective masses", "method": {"name": "r²SCAN+rVV10 without spin–orbit coupling or phonons, as the bare bands' conductivity masses, averaged over each edge's carriers at 300 K", "program": "The DFT code and BoltzTraP2 26.3.1", "known_error": "In our tests against HSE06 with spin–orbit coupling, r²SCAN's mean masses were 8% off for the electrons of 12 semiconductors and 13% off for the holes of nine, which were mostly too light."}, "notes": ["A carrier's mass is the harmonic mean over directions.", "The distance to the next band is the least at one k-point, among the states within 0.1 eV of the edge.", "Spin–orbit coupling on its heavy atoms can change the masses markedly.", "Coordinates of k are in the reciprocal axes of the conventional cell."], "caution": "The crystal's structure or ground state is in some doubt; see the notes after the results.", "values": {"electron_mass_mₑ": 0.22, "electron_masses_by_direction_mₑ": {"along b": 0.096, "along c": 0.53, "along a": 0.83}, "electron_density_of_states_mass_mₑ": 0.52, "effective_density_of_conduction_states_at_300_K_per_cm3": 9.3e+18, "conduction_bottom_at": "zone-boundary point k = (0, 0, 0.5)", "distance_to_the_next_conduction_band_eV": 0.0, "hole_mass_mₑ": 0.31, "hole_masses_by_direction_mₑ": {"along a": 0.25, "along b": 0.29, "along c": 0.46}, "hole_density_of_states_mass_mₑ": 0.29, "effective_density_of_valence_states_at_300_K_per_cm3": 3.8e+18, "valence_top_at": "Γ", "distance_to_the_next_valence_band_eV": 0.13}, "structure": {"cell": {"a": 10.237, "b": 4.537, "c": 19.633}, "sites": [["Ba", "4c", 0.2503, 0.25, 0.0452], ["In", "4c", 0.351, 0.25, 0.3638], ["In", "4c", 0.3762, 0.25, 0.7297], ["Sb", "4c", 0.0224, 0.25, 0.6425], ["Sb", "4c", 0.1037, 0.25, 0.4288], ["Sb", "4c", 0.2951, 0.25, 0.2245], ["Sb", "4c", 0.4988, 0.25, 0.5977]], "relaxed_in": "r²SCAN+rVV10", "starting_structure": "a calculated one from the Materials Project"}, "ground_state": {"method": "r²SCAN+rVV10", "program": "dft", "energy_above_hull_meV_per_atom": 1, "magnetic_order": "none"}, "notes_on_the_results": {"notes": ["Two bands meet at the conduction bottom, to within 5 meV.", "The remaining notes are on the crystal's structure and ground state.", "In r²SCAN+rVV10, a gap as narrow as this crystal's is often half the real one, or less."]}, "run_times": {"this_property": ["r²SCAN+rVV10 single point with band energies, 7 runs (28 atoms, 36 k-points): from 15 s (bands at 1 k-point) to 3.2 min (bands at 320 k-points) on 16 vCPUs, summing to 11 min.", "BoltzTraP2, band interpolation and Boltzmann transport (28 atoms, 8 bands, 476 irreducible k-points): 12 s on 4 vCPUs (AMD EPYC).", "Together these used 3.0 vCPU-hours."]}}